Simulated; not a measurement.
{"formula": "ZnSe", "space_group": "F-43m", "property": "point defect", "of": {"defect": "Li on Zn's site"}, "method": {"name": "DD-RSH-CAM supercell at one k-point, with the atoms relaxed from where r²SCAN left them after a search in PBEsol, and corrected for its size, with r²SCAN's changes of energy in a larger supercell of 128 atoms", "program": "VASP 6.6.1, with our DFT code for the band gap and the permittivities, and pydefect 0.10.1 for the correction", "known_error": "Four deep acceptors' levels were 0.4 to 1.2 eV deeper than measured; those tests had no larger supercell and no relaxation in the hybrid."}, "notes": ["Charges from +1 to −1 were calculated, in a supercell of 54 atoms whose images lie 12.0 Å apart. There, at one mean-value k-point, away from Γ, VASP relaxed seven defect structures with PBEsol, and then, with r²SCAN, the best at each charge that the defect held. A relaxation stops, often at its first step in the second functional, once it is predicted to gain under 4 meV more in the first or 8 meV in the second, and that gain is counted. One that runs out of steps may have up to 50 meV left. The size correction (after Kumagai and Oba) uses a static permittivity of 9.5.", "This Li has no valence electron left to give once the defect's charge is −1, so at +1 the further holes are on the host's atoms, some of which may have formed a new bond. Only the nearest neighbours are listed, so longer bonds may be left out.", "The remaining notes are on the crystal's structure and ground state.", "The gap in r²SCAN is typically 20 to 30% too narrow, by our tests."], "caution": "Some of these results are doubtful; see the notes after them.", "values": {"host_band_gap_eV": 3.06, "stable_charges": [1, -1], "further_charges_may_be_stable": true, "transition_levels": [{"charges": "+1/-1", "above_valence_band_eV": 0.29, "below_conduction_band_eV": 2.77}]}, "structure": {"cell": {"a": 5.666}, "sites": [["Zn", "4a", 0, 0, 0], ["Se", "4c", 0.25, 0.25, 0.25]], "relaxed_in": "r²SCAN", "starting_structure": "a measured one from the Crystallography Open Database"}, "ground_state": {"method": "r²SCAN", "program": "our DFT code", "energy_above_hull_meV_per_atom": 0, "magnetic_order": "none"}, "notes_on_the_results": {"notes": ["VASP then relaxed the perfect cell and three of the defect's structures in DD-RSH-CAM, on the same lattice. The perfect cell's atoms hardly moved. The valence-band top is the perfect cell's highest level, moved by r²SCAN's step from its k-point to the true top, and the gap of 3.1 eV is DD-RSH-CAM's by our DFT code. DD-RSH-CAM's share of exact exchange falls from 100% at short range to 16% at long range, which is the inverse of the crystal's electronic permittivity, and is half way between at 0.4 Å.", "With r²SCAN, VASP also relaxed the states that are stable or nearly so in a larger supercell, of 128 atoms whose images lie 16.0 Å apart, and corrected them likewise. That changed their energies by −0.01 eV at −1. DD-RSH-CAM wasn't run in that cell, and its energies at those charges are given the same changes.", "As the Fermi level rises through the gap, the defect's charge goes from +1 to −1. (+1/−1) lies 0.29 eV above the valence-band top and 2.77 eV below the conduction-band bottom. It takes more than one electron at once (negative U), and there the charge 0 lies 0.18 eV higher by a hydrogen-like estimate.", "Counting from the valence-band top, the study from r²SCAN's energies, in HSE06's gap of 2.4 eV, has (0/−1) shallow, about 0.11 eV from the valence-band top by a hydrogen-like model.", "At a charge of −1, it has 4 Se at 2.43 Å, where Zn had 4 Se at 2.45 Å. At a charge of +1, it has 4 Se at 2.33 to 2.51 Å, where Zn had 4 Se at 2.45 Å, and lies 0.6 Å off the site, and 2 Se atoms have moved 0.8 to 0.9 Å off their sites.", "In DD-RSH-CAM some of the charge is in a band at a charge of 0, so that state is left out.", "The defect's own relaxation in DD-RSH-CAM gained 0.04 eV at +1 and 0.01 eV at −1.", "These further numbers aren't settled. A state at a charge of 0 isn't counted, since some of the charge is in a band. If it is counted, then by DD-RSH-CAM's own states, at +1, 0 and −1, (+1/0) lies 0.16 eV above the valence-band top, and (0/−1) lies 0.43 eV above the valence-band top. The energy of so spread a hole depends on the cell. At its one k-point, the perfect crystal's highest filled level lies 0.07 eV below the valence-band top, and the hole gains up to 0.26 eV by exchange with itself.", "A charge of 0 came out stable in r²SCAN, and here its energy is only an estimate, so the level that skips it may be false."]}, "run_times": {"this_property": ["Our DFT code, r²SCAN DFPT permittivity and Born charges with their ground state (2 atoms, 7×7×7 k-mesh, 10×10×10 k-mesh for the density and further k-points of its own for the field's response): 10 s on 4 vCPUs (Intel Xeon).", "Our DFT code, RPA@r²SCAN dielectric matrix at one q-point with its ground state (2 atoms, 2×2×2 k-mesh, 408 empty bands, 150 eV screening cutoff): 2 s on 4 vCPUs (AMD EPYC).", "Our DFT code, DD-RSH-CAM single point (2 atoms, 6×6×6 k-mesh): 6 s on 16 vCPUs (AMD EPYC).", "Our DFT code, r²SCAN single point (2 atoms, 6×6×6 k-mesh): 4 s on 4 vCPUs (Intel Xeon).", "Our DFT code, HSE06 single point (2 atoms, 6×6×6 k-mesh): 4 s on 16 vCPUs (Intel Xeon).", "Our DFT code, r²SCAN single point with band energies (2 atoms, 7×7×7 k-mesh, bands at 4 k-points): 4 s on 4 vCPUs (Intel Xeon).", "Our DFT code, r²SCAN DFPT Γ-point phonons, permittivity and Born charges with their ground state (2 atoms, 7×7×7 k-mesh, 10×10×10 k-mesh for the density and further k-points of its own for the field's response): 21 s on 4 vCPUs (Intel Xeon).", "pydefect, finite-size charge corrections, 10 runs: 2 s each on 4 vCPUs, summing to 20 s.", "Its runs, timed or not, include those on the perfect crystal, and the semilocal search for the defect's structures."]}}